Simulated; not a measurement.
{"formula": "Ca2Pd3AgSb4", "space_group": "P-4m2", "property": "orbital make-up of the electronic states", "method": {"name": "r²SCAN, with Löwdin's projections of the states", "program": "our DFT code", "known_error": "In our tests on 61 crystals, our DFT code and VASP agreed within 0.05 eV on a centre and 1 point on a share nine times in ten, but another choice of orbitals often changes a share by 10 to 60% of itself, and typically moves a centre by 0.1 eV, or by 0.3 for an early metal's d and 0.7 for a metal's p."}, "notes": ["Our DFT code projects the states on free atoms' orbitals, made orthogonal by Löwdin's method, and our own script averages over energy, so counts and shares are approximate.", "A shell's centre is the mean energy of the middle 80% of its filled states, over all its element's atoms, and its marks are the means around their 10% and 90% points. Its count includes its share of the bonds, so a formally empty shell has one too.", "Energies are from the Fermi level, and states are counted down to −12 eV, or −17 for Sb 5s and Sb 5p. A shell may have gaps between its marks, so its centre is a mean and needn't be a level. Weight in a distant band can pull a mark far out, and the centre too.", "Densities of states are of both spins, and are converged to about 5%, except beside narrow peaks and in dips. Those at the Fermi level are averaged over about 0.1 eV, so beside a steep edge they take in its tail.", "The rest of the states lies in shells that aren't named, such as most elements' outer s, or in no orbital, as between the atoms. Most metals' empty p shells aren't projected on, so their neighbours' counts and shares take in part of that weight.", "The empty d shell of Ca is projected on for the shares, and not for the counts.", "The d shell of Ca is wide enough to take in part of the neighbours' states, so its weight at the Fermi level can be too high.", "These states are calculated without spin–orbit coupling, which would split Sb 5p."], "values": {"filled_shells": {"Pd 4d": {"electrons_per_atom": 9.4, "centre_eV": -3.36, "lower_mark_eV": -5.0, "upper_mark_eV": -1.6}, "Ag 4d": {"electrons_per_atom": 9.8, "centre_eV": -5.23, "lower_mark_eV": -5.7, "upper_mark_eV": -3.7}, "Sb 5s": {"electrons_per_atom": 1.7, "centre_eV": -9.63, "lower_mark_eV": -11.4, "upper_mark_eV": -3.2}, "Sb 5p": {"electrons_per_atom": 3.8, "centre_eV": -3.33, "lower_mark_eV": -5.9, "upper_mark_eV": -0.7}}, "states_at_the_fermi_level_per_eV_per_atom": 0.31, "mean_states_per_eV_per_atom_in_ranges_from_the_fermi_level": {"−1.5 to 0 eV": 0.53, "−0.3 to 0 eV": 0.35, "0 to 0.3 eV": 0.34, "0 to 1.5 eV": 0.28}, "shares_at_the_fermi_level_percent": {"Sb 5p": 50, "Pd 4d": 23, "Ca 3d": 11, "Sb 5s": 5, "Ag 4d": 2, "the rest": 9}, "states_at_the_fermi_level_per_eV_per_atom_of_its_element": {"Ca 3d": 0.17, "Pd 4d": 0.23, "Ag 4d": 0.075, "Sb 5s": 0.037, "Sb 5p": 0.39}}, "structure": {"cell": {"a": 4.535, "c": 11.232}, "sites": [["Ca", "2g", 0, 0.5, 0.2392], ["Pd", "1a", 0, 0, 0], ["Pd", "2g", 0, 0.5, 0.6299], ["Ag", "1b", 0.5, 0.5, 0], ["Sb", "1c", 0.5, 0.5, 0.5], ["Sb", "1d", 0, 0, 0.5], ["Sb", "2g", 0, 0.5, 0.861]], "relaxed_in": "r²SCAN", "starting_structure": "a calculated one from the Alexandria database"}, "ground_state": {"method": "r²SCAN", "program": "our DFT code", "energy_above_hull_meV_per_atom": 53, "magnetic_order": "none"}, "notes_on_the_results": {"notes": ["Within 1.5 eV of the Fermi level the density of states, per eV and atom and averaged over about 0.1 eV, is highest (0.71) at the lower end of that range. Within 1.5 eV of the Fermi level it is lowest (0.14) at the upper end of that range."]}, "run_times": {"this_property": ["Our DFT code, r²SCAN single point with density of states, 2 runs (10 atoms, 256 k-points, 1,350-point k-mesh for the density of states): 38 to 43 s each on 16 vCPUs (AMD EPYC).", "Of these, the runs added for the analysis of the shells (methods run: r²SCAN) used 11 vCPU-minutes.", "Of these, the runs added for the analysis of the Fermi level (methods run: r²SCAN) used 10 vCPU-minutes.", "A calculation may also rest on runs that weren't added for it."]}}